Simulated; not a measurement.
{"formula": "Cu5Ag2", "space_group": "C2/m", "property": "vacancy", "of": {"defect": "Cu vacancy", "site": ["Cu", "4i", 0.4591, 0, 0.284], "charge": 0}, "method": {"name": "r²SCAN supercell, relaxed in a fixed cell", "program": "dft", "known_error": "In 25 pure metals the vacancy's energy was 0.3 eV from the measured one on average and up to 1.1 eV off; no alloy or metallic compound was checked, and of magnetic compounds only two oxides, whose O vacancies were 0.3 and 0.9 eV too high."}, "notes": ["It is in a supercell of 70 atoms that repeats every 9.4 Å.", "An element's sites are numbered in the order in which the structure lists them."], "caution": "Some of these results are doubtful; see the notes after them.", "values": {"formation_energy_with_its_atom_put_in_its_element_eV": 0.85, "the_same_with_no_atom_moved_eV": 0.96, "element_as": "fcc Cu (space group Fm-3m)", "change_of_net_moment_muB": 0.0}, "structure": {"cell": {"a": 9.354, "b": 2.727, "c": 7.236, "beta": 93.02}, "sites": [["Cu", "2a", 0, 0, 0], ["Cu", "4i", 0.1392, 0, 0.4672], ["Cu", "4i", 0.4591, 0, 0.284], ["Ag", "4i", 0.274, 0, 0.8308]], "relaxed_in": "r²SCAN", "starting_structure": "a calculated one from the Open Quantum Materials Database"}, "ground_state": {"method": "r²SCAN", "program": "dft", "energy_above_hull_meV_per_atom": 91, "magnetic_order": "none"}, "notes_on_the_results": {"notes": ["Of the sites that DFT relaxed, the cheapest is Cu3.", "Relaxing moves the nearest atoms: 8 Cu by between 0.10 Å inwards and 0.07 Å outwards; 3 Ag by 0.07 Å inwards.", "A learned potential (PET-OMat) gave DFT its first guesses, and found no other low minimum by pushing the atoms around this vacancy. Also relaxed: Cu2, 0.02 eV higher (its largest move is Cu's 0.18 Å); Cu1, 0.03 eV higher (its largest move is Cu's 0.08 Å).", "The crystal lies above a mixture that has elemental Cu, so Cu's chemical potential in it may be above the element's, which would raise the energy by as much."]}, "run_times": {"this_property": ["The learned potential PET-OMat, relaxations of a supercell with a vacancy (69 atoms, 3 defect positions): 31 s on 16 vCPUs (Intel Xeon).", "r²SCAN relaxation in a fixed cell, 4 runs (18 k-points, 4 steps): from 42 s to 95 s (both of those: 69 atoms) on 16 vCPUs, summing to 4.5 min.", "r²SCAN single point, 13 runs: from 15 s (69 atoms, 18 k-points) to 5.8 min (69 atoms, 144 k-points) on 16 vCPUs, summing to 23 min.", "r²SCAN single point (7 atoms, 180 k-points): 11 s on 4 vCPUs (Intel Xeon).", "Together these used 7.5 vCPU-hours.", "Its runs, timed or not, include those on the perfect crystal, but not any shared ones behind its element's energy."]}}